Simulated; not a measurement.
{"fragment": "cyclo[C(CH2)CHCHCHCH]", "formula": "C6H6", "face": "δ-Ni₂Si(100)", "about": "Part of a network of reactions for the thermal atomic layer deposition of Ni2Si on itself. The slab was cut from the crystal at rev-vdW-DF2's lattice (a = 5.016, b = 3.715, c = 7.040 Å), and is 6.9 Å thick, with its lowest 44% of atoms held and Ni outermost. In rev-vdW-DF2 it had the lowest surface energy, by only 1 to 3%, of 57 endings of 9 low-index faces that aren't polar, each in its smallest cell, at chemical potentials midway between those of the film's equilibria with its two neighbouring solids. In rev-vdW-DF2's tests of this slab with Cl, CO and an adatom, a finer k-mesh than the energies' moved an energy of adsorption by up to 0.007 eV (0.5%), a wider cell (where the site was the same) by 0.009 eV (0.7%), and more held layers by 0.07 eV (5.0%), where the percentages are of those energies' mean size. The film is taken to be this form of the crystal, though it may grow in another, or be amorphous.", "method": "Plane-wave PAW DFT. rev-vdW-DF2 made the structures and vibrations, from starts that learned potentials proposed, and r²SCAN+rVV10, optB88-vdW and RPBE are single points on those structures. optB88-vdW is close kin to rev-vdW-DF2, so their agreement shows little, and RPBE has no dispersion, so it binds large fragments too weakly. A star marks what is adsorbed. Each fragment is alone in its cell on a clean face, where a film that grows is crowded and rough. Energies are electronic, with no zero-point energy unless they say so. The slab is Ni48Si24, with its lowest 32 atoms held, in a cell of 1.05 nm² by 22.5 Å, with a dipole correction. Its k-mesh is 2×2 shifted for structures and 3×3 for energies, which are extrapolated from a Gaussian smearing of 0.2 eV. Each energy had a search for lower electronic states. rev-vdW-DF2's also tested for a magnet, and the other methods have spin only where it found one. Free molecules and solids were relaxed in rev-vdW-DF2 too, in cells and meshes of their own, and each method has one cutoff for them and the slab. Atoms count as bonded within 1.22 times the sum of their covalent radii plus 0.1 Å, and hollows of different stacking aren't told apart. Wavenumbers are with the slab held still, so by the reduced mass the stretch of a bond to one of its atoms is too low, by up to about half where that atom is much the lighter.", "search": "The learned potential PET-MAD relaxed 112 starts, which were made by docking it at random sites. It then tried 96 changes to the lowest. Another learned potential relaxed 144 more starts. DFT relaxed 5 of the proposed structures.", "known_errors": ["Against 9 binding energies of H, O and small molecules on Ru, Rh and Ir, derived from measurements, the mean absolute error was 0.33 eV (29% of the mean size) in rev-vdW-DF2, 0.49 (43%) in r²SCAN+rVV10, 0.33 (29%) in optB88-vdW and 0.29 (25%) in RPBE. In rev-vdW-DF2, all of them were too strong. RPBE's error is mostly that of NH₃ and two alkanes, which it binds too weakly or not at all. In rev-vdW-DF2, 7 differences between them of over 0.2 eV (0.61 on average) were 25% off, and 100% had the right sign. So rev-vdW-DF2 missed our pass mark (0.2 eV and 25%, with differences under 50% off and 85% right in sign). Trends between faces are barely tested. No measured case had a halogen, a precursor or a large ligand, or was on Mo or a compound.", "A random 75 early fragments were searched again, about three times as hard and from another seed. In rev-vdW-DF2 that found a state over 0.1 eV lower (3% of a mean formation energy) in 6 of them, by at most 0.8 eV. The larger ones among them had had about 50 to 65 starts on PET-MAD, where later ones have 112."], "adsorption_energy_eV": {"reaction": "cyclo[C(CH2)CHCHCHCH](g) → cyclo[C(CH2)CHCHCHCH]*", "rev-vdW-DF2": -2.74, "r²SCAN+rVV10": -3.04, "optB88-vdW": -2.58, "RPBE": -1.33, "range": "1.71 eV, 71% of their mean size (0.46 eV without RPBE)", "signs": "agree"}, "formation_energy_eV": {"reaction": "6 CH4(g) → cyclo[C(CH2)CHCHCHCH]* + 9 H2(g)", "rev-vdW-DF2": 5.1, "r²SCAN+rVV10": 5.8, "optB88-vdW": 5.18, "RPBE": 7.11, "range": "2.01 eV, 35% of their mean size (0.70 eV without RPBE)", "signs": "agree"}, "desorption": {"about": "Whole, by detailed balance with an ideal gas, assuming that every collision sticks with no barrier, on 15 sites a nm². It may react sooner. The adsorbate's atoms vibrate harmonically on a rigid slab, with imaginary modes and those under 50 cm⁻¹ raised to that, which understates the entropy of what is loosely bound.", "°C": [200, 300, 400], "rev-vdW-DF2_zero_point_change_on_adsorbing_eV": -0.02, "free_energy_of_adsorption_at_10_Pa_eV": {"rev-vdW-DF2": [-1.38, -1.1, -0.82], "r²SCAN+rVV10": [-1.69, -1.4, -1.12], "optB88-vdW": [-1.23, -0.95, -0.67], "RPBE": [0.03, 0.31, 0.59]}, "log10_rate_constant_per_s": {"rev-vdW-DF2": [-10.8, -5.8, -2.3], "r²SCAN+rVV10": [-14.0, -8.4, -4.5], "optB88-vdW": [-9.1, -4.4, -1.1], "RPBE": [4.3, 6.7, 8.3], "range": [18.3, 15.1, 12.8], "range_without_RPBE": [4.9, 4.0, 3.4]}}, "in_rev-vdW-DF2": {"bonded": "C to 1 Ni (×6)", "bonds_to_the_slab_Å": {"C1–Ni(s)": [2.01], "C4–Ni(s)": [2.1], "C5–Ni(s)": [2.13], "C7–Ni(s)": [2.15], "C9–Ni(s)": [2.22], "C11–Ni(s)": [2.06]}, "own_bonds_Å": {"C1–C4": 1.42, "C4–C5": 1.47, "C5–C7": 1.47, "C7–C9": 1.45, "C4–C11": 1.47, "C9–C11": 1.44}, "bader_charge_e": -0.39, "bader_charges_e": {"C1": -0.13, "C4": -0.08, "C5": -0.15, "C7": -0.11, "C9": -0.12, "C11": -0.12}, "work_function_eV": {"clean": 4.95, "with_it": 4.24}, "d_band_centre_of_the_bonded_atoms_when_clean_eV": -1.48, "largest_move_of_a_slab_atom_Å": 0.61, "wavenumbers_cm-1": "73 100 135 233 288 327 346 390 545 587 644 663 714 732 747 785 861 872 884 922 957 987 1023 1179 1207 1267 1304 1327 1379 1454 2996 3024 3084 3088 3105 3107", "poses_and_their_eV_above_it_on_the_structures_mesh": [["C to 1 Ni (×6)", 0.0], ["C to 1 Ni (×6)", 0.06], ["C to 1 Ni (×6)", 0.12]], "structure_Å": "C1 0.00 0.00 2.05; H2 0.99 -0.34 2.38; H3 -0.85 -0.59 2.42; C4 -0.20 1.38 1.78; C5 0.85 2.36 1.49; H6 1.85 2.22 1.94; C7 0.22 3.69 1.51; H8 0.78 4.57 1.81; C9 -1.19 3.51 1.78; H10 -1.83 4.29 2.19; C11 -1.48 2.10 1.85; H12 -2.34 1.68 2.39; Ni(s) 0.17 0.22 0.06; Ni(s) 1.87 2.10 -0.36; Ni(s) -0.58 4.49 -0.31; Ni(s) -2.31 2.67 0.05"}, "run_times": ["a search for a fragment's poses with the learned potential PET-MAD (84 atoms): 532 s on 16 vCPUs (AMD EPYC).", "relaxations with a learned potential, and not DFT (84 atoms): 20 s on one shared H100.", "rev-vdW-DF2 relaxation of a slab, 6 runs (72 to 84 atoms): 23 to 299 s each on 16 vCPUs (AMD EPYC, Intel Xeon).", "rev-vdW-DF2 single point on a slab, with a search for lower electronic states, 3 runs (72 to 84 atoms): 21 to 235 s each on 16 vCPUs (AMD EPYC).", "r²SCAN+rVV10 single point on a slab, with a search for lower electronic states, 2 runs (72 to 84 atoms): 89 to 156 s each on 16 vCPUs (AMD EPYC).", "optB88-vdW single point on a slab, with a search for lower electronic states, 2 runs (72 to 84 atoms): 32 to 62 s each on 16 vCPUs (AMD EPYC, Intel Xeon).", "RPBE single point on a slab, with a search for lower electronic states, 2 runs (72 to 84 atoms): 26 to 47 s each on 16 vCPUs (AMD EPYC).", "rev-vdW-DF2 force constants of an adsorbate by finite differences in the DFT code, 2 runs (84 atoms): 451 to 549 s each on 16 vCPUs (AMD EPYC)."]}